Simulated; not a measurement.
{"formula": "BiTeO4", "space_group": "C2", "property": "lattice thermal conductivity", "of": {"temperature_K": 600}, "method": {"name": "the phonons' Boltzmann equation with three-phonon, four-phonon and isotope scattering, and wave-like tunnelling between branches, on forces from r²SCAN", "program": "The DFT code, phono3py 4.13 and FourPhonon 1.3, with our own scripts for the force constants", "known_error": "In our test of r²SCAN near 300 K on 7 crystals with such strongly damped phonons, it was typically a factor of 1.4 from the measured value, and mostly too low."}, "notes": ["The crystal is taken as perfectly ordered, and any mixing of its elements on one kind of site, as in a solid solution, would usually lower the conductivity, and greatly if their masses differ widely.", "The conductivity is a mean over directions, for the perfect lattice as it is at 0 K, whether or not that survives to this temperature.", "The force constants were fitted to the forces in 142 randomly displaced supercells, with Born charges found by perturbation theory with r²SCAN.", "The strongest bonds set the cubic forces' share, which says little of a loosely held atom.", "The carriers' medians are weighted by the heat that each mode carries, and that of the free path needn't be the product of the other two. These medians follow whichever modes still carry the heat, so more scattering can raise them.", "Branches are counted from the lowest at each wavevector.", "The phonons' mesh has 270 wavevectors, and a listed mode's share of the heat is that of all its equivalent wavevectors together. The modes nearest Γ also stand for the longer waves that the mesh misses, so their shares, and those of the lowest frequencies, depend on the mesh. The four-phonon rates are sampled at random, so the lifetime and share of a mode that is scattered mostly that way can be far off.", "Tunnelling between branches is in the conductivity, and is left out of the shares of the heat and of the medians.", "An element's sites are numbered in the order in which the structure lists them.", "Wavevectors q are in the reciprocal axes of the conventional cell.", "The vibrations are calculated without spin–orbit coupling, which can shift them with such heavy atoms.", "The remaining notes are on the crystal's structure and ground state.", "With spin–orbit coupling a gap in r²SCAN is usually too narrow, so it needn't be nearer the real one than the gap without."], "caution": "Some of these results are doubtful; see the notes after them.", "structure": {"cell": {"a": 12.788, "b": 5.608, "c": 10.306, "beta": 114.56}, "sites": [["Bi", "2a", 0, 0, 0], ["Bi", "2b", 0, 0.0673, 0.5], ["Bi", "4c", 0.2251, 0.5085, 0.0986], ["Te", "4c", -0.0006, 0.552, 0.2493], ["Te", "4c", 0.2328, 0.6301, 0.6354], ["O", "4c", 0.0685, 0.767, 0.4058], ["O", "4c", 0.0784, 0.331, 0.9065], ["O", "4c", 0.1003, 0.6675, 0.1662], ["O", "4c", 0.0989, 0.3019, 0.3584], ["O", "4c", 0.1033, 0.7924, 0.874], ["O", "4c", 0.111, 0.4527, 0.6699], ["O", "4c", 0.1833, 0.9416, 0.6541], ["O", "4c", 0.1849, 0.148, 0.1585]], "relaxed_in": "r²SCAN", "starting_structure": "a calculated one from the Alexandria database"}, "values": {"conductivity_W_per_m_K": 0.93, "conductivity_by_axis_W_per_m_K": {"a": 1.2, "b": 0.73, "c": 0.92}, "principal_conductivities_W_per_m_K": [0.73, 0.85, 1.2], "isotopically_pure_conductivity_W_per_m_K": 0.93, "conductivity_in_100_nm_grains_W_per_m_K": 0.92, "conductivity_by_axis_within_one_100_nm_grain_W_per_m_K": {"a": 1.2, "b": 0.72, "c": 0.91}, "frequency_below_which_heat_is_carried_in_100_nm_grains_cm-1": {"50%": 52, "90%": 526}, "percent_of_heat_by_the_lowest_three_branches_in_100_nm_grains": 50, "lattice_thermal_diffusivity_mm2_per_s": 0.34, "isochoric_heat_capacity_MJ_per_m3_K": 2.77, "heat_carriers": {"median_free_path_nm": 1.3, "median_speed_km_per_s": 1.6, "median_lifetime_ps": 1.2, "percent_of_heat_capacity_that_carries_half_the_heat": 1.6}, "frequency_below_which_heat_is_carried_cm-1": {"50%": 48, "90%": 522}, "percent_of_heat_by_frequency_cm-1": {"0 to 100": 66, "100 to 200": 9, "200 to 300": 6, "300 to 400": 4, "400 to 500": 4, "500 to 600": 6, "600 to 700": 5, "over 700": 1}, "percent_of_heat_by_branch": {"1": 15, "2": 22, "3": 15, "4": 4, "5": 2, "6": 2, "7 to 72": 41}, "modes_that_carry_the_most_heat": [{"branch": 3, "at": "q = (0, 1/9, 0)", "equivalent_wavevectors": 2, "frequency_cm-1": 25, "speed_km_per_s": 3.6, "lifetime_ps": 6.4, "percent_of_heat": 4.2}, {"branch": 1, "at": "q = (0, 0, 1/5)", "equivalent_wavevectors": 2, "frequency_cm-1": 17, "speed_km_per_s": 2.4, "lifetime_ps": 8.5, "percent_of_heat": 2.6}, {"branch": 2, "at": "q = (0, 0, 1/5)", "equivalent_wavevectors": 2, "frequency_cm-1": 18, "speed_km_per_s": 2.3, "lifetime_ps": 8.2, "percent_of_heat": 2.3}, {"branch": 2, "at": "q = (1/3, 0, 0)", "equivalent_wavevectors": 2, "frequency_cm-1": 23, "speed_km_per_s": 2.3, "lifetime_ps": 6.0, "percent_of_heat": 2.1}, {"branch": 1, "at": "q = (1/3, 1/9, −1/5)", "equivalent_wavevectors": 4, "frequency_cm-1": 25, "speed_km_per_s": 2.1, "lifetime_ps": 4.3, "percent_of_heat": 2.1}, {"branch": 2, "at": "q = (1/3, 1/9, −1/5)", "equivalent_wavevectors": 4, "frequency_cm-1": 27, "speed_km_per_s": 2.3, "lifetime_ps": 3.5, "percent_of_heat": 1.9}, {"branch": 1, "at": "q = (1/3, 0, −1/5)", "equivalent_wavevectors": 2, "frequency_cm-1": 19, "speed_km_per_s": 2.2, "lifetime_ps": 5.8, "percent_of_heat": 1.9}, {"branch": 2, "at": "q = (1/3, 1/9, 0)", "equivalent_wavevectors": 4, "frequency_cm-1": 27, "speed_km_per_s": 2.1, "lifetime_ps": 3.7, "percent_of_heat": 1.8}], "heat_capacity_weighted_anharmonic_linewidth_percent_of_frequency": 7.8, "cubic_forces_at_classical_thermal_displacements_percent_of_harmonic": 19, "four_phonon_percent_of_heat_carrying_phonons_scattering": 22, "tunnelling_percent_of_conductivity": 70}, "ground_state": {"method": "r²SCAN", "program": "dft", "energy_above_hull_meV_per_atom": 0, "magnetic_order": "none"}, "notes_on_the_results": {"notes": ["The direction of the lowest principal value lies along b.", "The conductivity would be 11% higher without four-phonon scattering, and unchanged in the relaxation-time approximation.", "Our own correction for the longest sound waves, which phono3py's mesh samples poorly, gives 4% of the conductivity.", "The grains' walls are taken to scatter every phonon. The conductivity in grains includes 0.65 W/(m K) of tunnelling, which was calculated again with the walls' scattering added to the modes' widths. The values by axis within one grain include tunnelling.", "Tunnelling isn't calculated again for the mean values without four-phonon scattering and with one isotope of each element, but is held at 0.65 W/(m K).", "By the fitted force constants, the lowest optical mode at Γ is 55 cm⁻¹, with 58% of its kinetic energy on Bi (36% on Bi3 and 22% on Bi2) and 32% on Te (21% on Te2 and 11% on Te1); and the lowest mode of the waves that double the cell, at q = (0, 0, 1/2), is 34 cm⁻¹, moving the atoms mostly along a, with 64% of its kinetic energy on Bi (31% on Bi3 and 27% on Bi1) and 26% on Te (14% on Te2 and 12% on Te1). Under 40 cm⁻¹ the fit can be off by tens of cm⁻¹, and can hide a weak instability. A mode can be low because its atoms are heavy, so these shares needn't show which atom is held most loosely.", "At 600 K its phonons are strongly damped. Heat then also shifts their frequencies, which is left out, and can change the value by a third or more.", "A separate calculation of its harmonic spectrum, by frozen waves, found no imaginary mode at its own wavevectors.", "The remaining notes are on the crystal's structure and ground state.", "Without spin–orbit coupling, a wide gap in r²SCAN of an oxide of Bi is typically within about 10% of the measured edge of absorption."]}, "run_times": {"this_property": ["Drawing of randomly displaced supercells: 4 s on 4 vCPUs (AMD EPYC).", "r²SCAN single point, 142 runs: from 8 s (96 atoms, 2 k-points) to 43 s (120 atoms, 6 k-points) on 16 vCPUs, summing to 40 min.", "r²SCAN single point, 4 runs: from 17 s (72 atoms, 2 k-points) to 25 s (120 atoms, 1 k-point) on 4 vCPUs (AMD EPYC), summing to 81 s.", "r²SCAN DFPT permittivity and Born charges with their ground state (24 atoms, 30 k-points, further k-points of its own for the field's response): 38 s on 16 vCPUs (AMD EPYC).", "phono3py and FourPhonon, phonon Boltzmann transport with three-phonon scattering and randomly sampled four-phonon processes, after a fit of force constants to given forces (24 atoms, 270 three-phonon q-points): 20 min on 16 vCPUs (Intel Xeon).", "Together these used 16 vCPU-hours."]}}